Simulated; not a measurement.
{"formula": "Eu5Ta4O15", "space_group": "P-3m1", "property": "orbital make-up of the electronic states", "method": {"name": "r²SCAN, with Löwdin's projections of the states", "program": "our DFT code", "known_error": "In our tests on 61 crystals, our DFT code and VASP agreed within 0.05 eV on a centre and 1 point on a share nine times in ten, but another choice of orbitals often changes a share by 10 to 60% of itself, and typically moves a centre by 0.1 eV, or by 0.3 for an early metal's d and 0.7 for a metal's p."}, "notes": ["Our DFT code projects the states on free atoms' orbitals, made orthogonal by Löwdin's method, and our own script averages over energy, so counts and shares are approximate.", "A shell's centre is the mean energy of the middle 80% of its filled states, over all its element's atoms, and its marks are the means around their 10% and 90% points. Its count includes its share of the bonds, so a formally empty shell has one too.", "What a shell has below the lowest energy that is counted, as in the 2s bands of N, O and F, is left out, so its count can be short.", "Energies are from the Fermi level, and states are counted down to −12 eV. A shell may have gaps between its marks, so its centre is a mean and needn't be a level. Weight in a distant band can pull a mark far out, and the centre too.", "Densities of states are of both spins, and are converged to about 5%, except beside narrow peaks and in dips. Those at the Fermi level are averaged over about 0.1 eV, so beside a steep edge they take in its tail.", "Most metals' empty p shells aren't projected on, so their neighbours' counts and shares take in part of that weight.", "The d shell of Eu is wide enough to take in part of the neighbours' states, so its weight in the filled states and at the Fermi level can be too high.", "These states are calculated without spin–orbit coupling, which would split Eu 4f and Ta 5d.", "The remaining notes are on the crystal's structure and ground state.", "A real form can lie above another if it is made at high pressure or temperature. DFT can also misrank two forms, as r²SCAN puts rutile above anatase, and hcp Co above bcc.", "r²SCAN can make the volume of a compound of divalent Eu 5% too small.", "r²SCAN can choose the wrong magnetic order in a metal."], "caution": "The crystal's structure or ground state is in some doubt; see the notes after the results.", "structure": {"cell": {"a": 5.638, "c": 11.475}, "sites": [["Eu", "1a", 0, 0, 0], ["Eu", "2d", "1/3", "2/3", 0.2255], ["Eu", "2d", "1/3", "2/3", 0.5587], ["Ta", "2c", 0, 0, 0.3174], ["Ta", "2d", "1/3", "2/3", 0.896], ["O", "3e", 0.5, 0, 0], ["O", "6i", 0.164, 0.836, 0.8055], ["O", "6i", 0.1701, 0.8299, 0.3928]], "relaxed_in": "r²SCAN", "starting_structure": "a calculated one from the Materials Project"}, "values": {"filled_shells": {"Eu 5d": {"electrons_per_atom": 0.8, "centre_eV": -6.05, "lower_mark_eV": -7.8, "upper_mark_eV": -4.0}, "Eu 4f": {"electrons_per_atom": 6.9, "centre_eV": -0.21, "lower_mark_eV": -0.4, "upper_mark_eV": -0.1}, "Ta 5d": {"electrons_per_atom": 2.4, "centre_eV": -7.14, "lower_mark_eV": -8.6, "upper_mark_eV": -4.5}, "O 2p": {"electrons_per_atom": 4.9, "centre_eV": -5.79, "lower_mark_eV": -8.0, "upper_mark_eV": -4.2}}, "states_at_the_fermi_level_per_eV_per_atom": null, "mean_states_per_eV_per_atom_in_ranges_from_the_fermi_level": {"−1.5 to 0 eV": 0.97, "−0.3 to 0 eV": 3.88, "0 to 0.3 eV": 0.11, "0 to 1.5 eV": 0.21}, "shares_at_the_fermi_level_percent": {"Eu 4f": 97, "O 2p": 1, "Ta 5d": 1, "Eu 5d": 1}, "states_at_the_fermi_level_per_eV_per_atom_of_its_element": null}, "ground_state": {"method": "r²SCAN", "program": "our DFT code", "energy_above_hull_meV_per_atom": 25, "magnetic_order": "ferrimagnetic", "kind_of_order_is_decided_in_this_method": false}, "notes_on_the_results": {"notes": ["No value is given for the states at the Fermi level, since the states vary too steeply with energy there for an average to describe them.", "Within 1.5 eV of the Fermi level the density of states, per eV and atom and averaged over about 0.1 eV, is highest (4.33) at −0.15 eV. It stays above half of that from −0.33 to −0.03 eV. Unaveraged, it is under 0.002, as in a gap or a very light band, from about −3.61 to −0.56 eV.", "The remaining notes are on the crystal's structure and ground state.", "The crystal lies 25 meV per atom above another structure of this formula, one built by analogy with a form of Sr₅Ta₄O₁₅, in space group P-3c1.", "The magnetic order is undecided, since the lowest states are too close to rank with confidence.", "r²SCAN puts europium's filled 4f states too high, which often closes a gap, and then makes its magnetic order unreliable. In that functional the crystal's electrons nearly fill whole bands, so the real one may well be a semiconductor."]}, "run_times": {"this_property": ["Our DFT code, r²SCAN single point with density of states (24 atoms, 147 k-points, 1,176-point k-mesh for the density of states, spin-polarised): 90 s on 16 vCPUs (AMD EPYC)."]}}